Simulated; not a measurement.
{"material": "amorphous Ge₁₅Sb₇As₅Se₇₃", "family": "selector and phase-change alloys", "design": {"base": "Se", "second": "As", "second_percent": 5, "third": "Ge", "third_percent": 15, "fourth": "Sb", "fourth_percent": 7}, "nominal_atomic_percent": {"As": 5.0, "Ge": 15.0, "Sb": 7.0, "Se": 73.0}, "method": "One cell of this glass, which learned potentials quenched from the melt and DFT then relaxed. One cell's values scatter about the glass's. The melts were cooled under a load, which was chosen to bring six trial glasses near their measured densities. So fast a quench leaves more disorder than a real glass has, and the composition may really crystallise or unmix. VASP then calculated the cells in r²SCAN+rVV10 at one k-point, without spin. A cell counts as relaxed if no force is over 0.15 eV/Å. A learned potential proposes how the ions follow a strain or a field, and directions in which it slides are pinned. That can leave one cell's modulus a fifth too high. The moduli are Voigt's averages, an upper bound. Neighbours are counted within 0.4 Å of the sum of their covalent radii but not across four-membered rings, and their means are over the atoms. The mean bond length averages each kind of bond's median. The formation energy is from the elements' crystals and molecules, whose runs had their own cutoff and k-meshes, with no correction. The electrons' responses are plain r²SCAN's. The spectrum is of independent electrons on a finer mesh, with the empty bands raised by HSE06's shift. Tauc's line is fitted where α is 100,000 to 400,000 per cm. The index is at 1550 nm, from that spectrum alone. The index leaves out the defects' absorption, below the Tauc gap or under 0.25 eV in r²SCAN. A nearly gapless cell's index can be a fifth from the others'.", "check_against_measurements": {"summary": "Against measurements on chalcogenide films and glasses, this method's mean error, and its root-mean-square error in a change, were: density 3% low and 4% (32 cases, and 1 with no value); Young's modulus 14% low and 20% (32 cases); index 7% high and 11% (18 cases); dielectric constant κ 4% high and 24% (8 cases, and 2 with no value); Tauc gap 22% low and 29% (27 cases). Over amorphous materials of all sorts, they were 1% high and 2% for 50 bond lengths, and 1% high and 13% for 53 coordination numbers. Between like materials the Tauc gap did no better than predicting no change. There were too few cases to judge dielectric constant κ. No formation energy or thermal conductivity was compared.", "properties": {"density": {"bar": "met", "least_change_taken_as_resolved": "10%"}, "Young's modulus": {"bar": "missed, with an error in a change of 20%, against a bar of 13% and 44% for predicting no change", "least_change_taken_as_resolved": "22%"}, "refractive index": {"bar": "missed, with an error in a change of 11%, against a bar of 3.5% and 22% for predicting no change", "least_change_taken_as_resolved": "13%"}, "mean bond length": {"bar": "missed, with an error in a change of 2.7% among films, against a bar of 2% and 22% for predicting no change", "least_change_taken_as_resolved": "4%"}, "mean coordination number": {"bar": "missed, with an error in a change of 13% (15% among films), against a bar of 10% and 69% for predicting no change", "least_change_taken_as_resolved": "17%"}}, "failed": {"Tauc gap, between like materials": "an error in a change of 29%, against a bar of 9% and 24% for predicting no change"}}, "atoms_in_the_cell": {"As": 5, "Ge": 15, "Sb": 7, "Se": 73}, "density_g_per_cm3": 4.339, "youngs_modulus_gpa": 9.65, "mean_coordination": 2.48, "mean_bond_length_angstrom": 2.441, "formation_energy_ev_per_atom": -0.11, "static_dielectric_constant": 10.618, "refractive_index": 2.652, "tauc_gap_ev": 1.613, "bulk_modulus_gpa": 10.564, "shear_modulus_gpa": 3.58, "electronic_dielectric_constant": 6.929, "hse06_gap_between_levels_at_gamma_ev": 1.047, "failures": [], "structure_from_the_learned_potential": {"cubic_cell_side_angstrom": 14.466, "positions_angstrom": {"As": [[7.146, 6.82, 10.748], [1.115, 3.349, 9.949], [3.492, 8.35, 0.602], [6.222, 4.698, 1.92], [1.766, 7.642, 7.573]], "Ge": [[13.08, 10.202, 10.7], [0.359, 10.701, 7.546], [8.9, 0.882, 10.919], [6.456, 11.805, 2.765], [8.155, 5.839, 7.494], [13.616, 3.418, 12.871], [7.967, 10.548, 0.464], [6.456, 13.427, 9.019], [12.719, 1.479, 10.808], [2.616, 4.375, 2.155], [6.342, 12.205, 6.153], [12.037, 13.038, 2.508], [7.592, 2.826, 13.707], [8.249, 6.504, 4.032], [12.739, 11.344, 5.588]], "Sb": [[10.631, 12.579, 12.587], [3.917, 8.194, 11.204], [2.314, 0.223, 12.454], [2.841, 1.247, 7.27], [0.488, 9.194, 13.405], [3.756, 4.601, 7.841], [4.756, 1.821, 4.103]], "Se": [[7.534, 1.457, 1.234], [1.566, 3.519, 6.846], [0.94, 2.775, 1.582], [10.083, 13.601, 1.258], [0.585, 6.905, 4.082], [10.778, 3.461, 7.67], [14.344, 8.256, 10.907], [5.25, 6.144, 12.051], [9.886, 6.059, 2.366], [5.705, 2.33, 12.355], [7.961, 11.966, 7.865], [0.3, 1.015, 9.661], [2.157, 0.769, 1.334], [11.484, 12.804, 7.011], [0.544, 12.14, 5.672], [11.679, 10.915, 3.55], [13.136, 9.253, 6.679], [2.315, 10.839, 12.154], [6.139, 8.727, 9.735], [10.974, 0.222, 9.833], [11.933, 6.54, 13.682], [9.587, 11.176, 10.651], [12.502, 3.85, 10.787], [10.543, 14.176, 5.348], [12.953, 8.152, 0.475], [4.279, 4.635, 0.495], [1.082, 6.188, 1.926], [7.002, 8.728, 13.742], [3.517, 2.832, 9.815], [4.612, 0.691, 13.659], [13.265, 11.433, 12.702], [5.541, 10.108, 5.392], [2.228, 7.119, 13.404], [13.063, 1.098, 13.121], [13.916, 12.754, 1.075], [9.261, 8.186, 5.37], [3.77, 4.251, 4.178], [1.446, 3.667, 12.408], [11.861, 6.076, 3.611], [2.44, 9.852, 8.238], [9.733, 1.442, 1.98], [2.787, 0.349, 4.764], [7.019, 13.541, 4.302], [6.516, 12.454, 0.509], [8.071, 10.104, 2.793], [7.776, 4.658, 5.479], [2.362, 8.352, 4.481], [7.685, 5.075, 14.457], [12.684, 3.648, 6.325], [10.27, 10.739, 14.424], [3.247, 13.488, 10.312], [7.404, 1.168, 9.073], [5.252, 2.218, 6.644], [10.402, 5.703, 8.271], [2.461, 12.457, 13.847], [6.318, 6.999, 2.717], [10.936, 9.271, 10.386], [3.644, 7.188, 6.131], [13.81, 11.958, 9.263], [2.412, 6.294, 9.465], [1.003, 13.658, 2.633], [7.732, 8.168, 7.171], [6.733, 4.968, 9.155], [12.46, 0.283, 4.122], [4.366, 10.976, 3.538], [12.511, 4.474, 0.203], [9.403, 2.842, 12.171], [4.649, 13.181, 7.484], [8.121, 13.621, 12.299], [4.853, 9.723, 13.334], [5.409, 12.826, 11.064], [12.193, 3.776, 4.045], [1.822, 9.833, 1.319]]}}, "structure_relaxed_by_dft": {"cubic_cell_side_angstrom": 14.57, "positions_angstrom": {"As": [[7.17, 6.786, 10.786], [1.063, 3.44, 10.091], [3.569, 8.464, 0.539], [6.215, 4.662, 1.937], [1.781, 7.791, 7.677]], "Ge": [[13.195, 10.332, 10.787], [0.349, 10.89, 7.62], [8.976, 0.812, 11.033], [6.5, 11.902, 2.793], [8.199, 5.752, 7.511], [13.683, 3.461, 13.008], [8.013, 10.624, 0.496], [6.48, 13.459, 9.069], [12.799, 1.493, 10.943], [2.58, 4.38, 2.192], [6.439, 12.306, 6.181], [12.192, 13.187, 2.502], [7.651, 2.753, 13.844], [8.277, 6.42, 4.026], [12.816, 11.525, 5.647]], "Sb": [[10.65, 12.597, 12.692], [3.965, 8.241, 11.212], [2.446, 0.267, 12.49], [2.77, 1.352, 7.378], [0.574, 9.338, 13.408], [3.79, 4.686, 7.971], [4.602, 1.93, 4.24]], "Se": [[7.622, 1.429, 1.292], [1.533, 3.661, 7.046], [0.957, 2.702, 1.667], [10.215, 13.727, 1.256], [0.609, 6.983, 4.09], [10.854, 3.32, 7.644], [14.511, 8.396, 10.977], [5.259, 6.202, 12.145], [9.966, 5.919, 2.405], [5.767, 2.314, 12.457], [8.01, 11.996, 7.928], [0.281, 1.067, 9.791], [2.235, 0.719, 1.355], [11.582, 13.099, 6.979], [0.518, 12.354, 5.757], [11.796, 11.076, 3.584], [13.251, 9.423, 6.745], [2.366, 10.976, 12.203], [6.172, 8.67, 9.733], [11.075, 0.198, 9.965], [12.132, 6.656, 13.696], [9.648, 11.163, 10.76], [12.57, 3.87, 10.909], [10.671, 14.363, 5.227], [13.191, 8.256, 0.357], [4.253, 4.534, 0.518], [1.081, 6.221, 1.932], [7.068, 8.891, 13.734], [3.48, 2.975, 9.996], [4.755, 0.568, 13.692], [13.428, 11.472, 12.862], [5.571, 10.218, 5.425], [2.274, 7.224, 13.477], [13.179, 1.128, 13.262], [14.07, 12.846, 1.064], [9.299, 8.105, 5.344], [3.714, 4.406, 4.236], [1.408, 3.76, 12.556], [11.913, 6.053, 3.694], [2.434, 10.013, 8.317], [9.853, 1.465, 1.974], [2.471, 0.672, 4.855], [7.169, 13.612, 4.324], [6.593, 12.546, 0.531], [7.997, 10.089, 2.814], [7.767, 4.586, 5.487], [2.382, 8.427, 4.533], [7.675, 5.019, 14.569], [12.794, 3.562, 6.335], [10.332, 10.807, 0.025], [3.284, 13.611, 10.3], [7.451, 1.093, 9.208], [5.179, 2.315, 6.784], [10.434, 5.53, 8.308], [2.473, 12.582, 13.913], [6.369, 6.978, 2.687], [11.09, 9.316, 10.514], [3.631, 7.295, 6.202], [13.892, 12.12, 9.369], [2.421, 6.444, 9.575], [1.129, 13.599, 2.6], [7.82, 8.089, 7.185], [6.761, 4.917, 9.208], [12.642, 0.369, 4.042], [4.387, 11.158, 3.621], [12.59, 4.596, 0.201], [9.484, 2.752, 12.328], [4.731, 13.368, 7.444], [8.184, 13.6, 12.353], [4.904, 9.841, 13.415], [5.339, 12.693, 11.024], [12.348, 3.749, 4.053], [1.854, 9.937, 1.207]]}}, "run_times": ["melt and quench on a learned NEP in LAMMPS, and an anneal on PET-MAD-S 1.6, 6 runs (100 atoms): 949 to 1,530 s each on 4 vCPUs (AMD EPYC).", "r²SCAN+rVV10 relaxation in VASP, 6 runs (100 atoms): 436 to 1,807 s each on 16 vCPUs (AMD EPYC, Intel Xeon).", "r²SCAN response to a field in VASP, 3 runs (100 atoms): 1,110 to 2,583 s each on 16 vCPUs (AMD EPYC, Intel Xeon).", "r²SCAN+rVV10 force constants in VASP, 3 runs (100 atoms): 479 to 1,037 s each on 16 vCPUs (AMD EPYC, Intel Xeon).", "r²SCAN+rVV10 elastic constants in VASP, 6 runs (100 atoms): 756 to 3,203 s each on 16 vCPUs (AMD EPYC, Intel Xeon).", "HSE06 levels in VASP, 4 runs (100 atoms): 178 to 248 s each on 16 vCPUs (AMD EPYC).", "r²SCAN optical spectrum in VASP, 4 runs (100 atoms): 403 to 704 s each on 16 vCPUs (AMD EPYC, Intel Xeon).", "r²SCAN response to a field in VASP, with no result: 145 s on 16 vCPUs (AMD EPYC)."]}